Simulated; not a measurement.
{"material": "GdB₂ on Si(111)", "family": "metallic compounds on silicon and germanium", "design": {"semiconductor": "Si", "face": "(111)", "contact": "GdB2"}, "name": "GdB₂ on Si(111)", "semiconductor": "Si", "semiconductor_face": "(111)", "contact": "GdB2", "contact_structure": "relaxed from COD 1510702", "contact_space_group": "P6/mmm", "spin": "none, so any magnetic order is left out", "terminating_element": null, "segregated_element": null, "method": "Periodic cells of alternating semiconductor and contact, each with two interfaces and its own orientation of the contact, which takes the strain. The learned potential PET-MAD chose each cell's endings and arrangement. Our DFT code then relaxed all but the semiconductor's middle in r²SCAN (PAW, 480 eV). A barrier joins r²SCAN's Fermi level to the bulk's HSE06 band edges through the electrostatic potential in that middle, with spin–orbit coupling in the valence edge. It and the interface energy are means of the cell's two interfaces. The interface energy is against the bulk semiconductor and the strained contact, whose strain energy is the learned potential's, at the chemical potentials given, which are in the middle of any range that is left free, and against the pure element for any added atoms. That with no reservoir has each cell at the potentials that favour it least, of those that the two crystals allow. A relaxation has settled once its forces are under 0.12 eV/Å and the next step promises under 0.03 eV, or once they are under 0.35 eV/Å and two steps have gained under 0.03 eV.", "check_against_measurements": {"summary": "This method failed its comparison with measurements on such contacts. Against published barriers of 12 compound contacts on Si and Ge, half of them sputtered nitrides and most with one reading, it was 0.30 eV off (root mean square). The difference between two contacts was 0.36 eV off, which is worse than the 0.26 eV of predicting none, and had the right sign in only 7 of 18 pairs that differ by 0.2 eV or more. Three of the nitrides, including the worst miss, had an amorphous layer at the interface, which the calculation lacks, but it fails without them too. SiGe and interface energies are unchecked. So these values are this method's, and aren't known to be a real contact's.", "properties": {}}, "known_limit": "Where our DFT code holds a lanthanide's 4f shell in the core, it uses pslibrary's PAW files with an added f projector. That projector was set by agreement with VASP, so a repeat in VASP isn't wholly independent.", "notes": ["the 4f electrons of Gd are held in the core, as for a trivalent atom", "every interface is clean and at 0 K; the search lets the outer 3 to 4 Å of each crystal mix, which for a reactive metal can take up most or all of the contact, as that may be only 11 Å thick", "the search is short and can miss the lowest arrangement, and the barriers have no image lowering or band bending", "the k-mesh is shifted to leave out the zone's centre, so states at a band's very edge aren't sampled; a negative barrier means that the Fermi level lies in the band, and its size is rough", "VASP supplied the band edges' small steps from the k-mesh to the true extrema, and the spin–orbit shift", "the learned potential was given Y in place of Gd"], "caution": "Some of these results are doubtful; see the notes after them.", "electron_barrier_eV": 0.44, "hole_barrier_eV": 0.68, "hse06_band_gap_eV": 1.12, "interface_energy_J_per_m2": 0.57, "interface_energy_with_no_reservoir_J_per_m2": 1.13, "values_are": "means over the cells", "cells_without_a_result": 0, "barrier_standard_error_eV": 0.07, "barrier_standard_error_is": "from the 0.14 eV by which such a contact's cells usually scatter", "chemical_potentials_against_the_elements_eV": {"Si": 0.0, "Gd": -0.86, "B": -0.43}, "cells": [{"contact_face": "(0001)", "contact_strains_percent": [0.5, 0.5], "area_angstrom2": 38.4, "formula": "B24Gd16Si48", "electron_barrier_eV": 0.49, "hole_barrier_eV": 0.63, "interface_energy_J_per_m2": 0.52, "k_mesh": [6, 6, 1], "largest_force_eV_per_angstrom": 0.048, "relaxation_settled": true, "thickest_mixed_layer_angstrom": 0.0, "contact_atoms": 40, "contact_atoms_over_3.6_angstrom_from_the_semiconductors": 32, "structure_from_the_learned_potential": {"lattice_angstrom": [[0.0, 6.662, 0.0], [-5.77, -3.331, 0.0], [1.894, -0.013, 39.057]], "species": ["B", "B", "B", "B", "B", "B", "B", "B", "Gd", "Gd", "Gd", "Gd", "Si", "Si", "Si", "Si", "Si", "Si", "Si", "Si", "Si", "Si", "Si", "Si", "Si", "Si", "Si", "Si", "Si", "Si", "Si", "Si", "Si", "Si", "Si", "Si", "Si", "Si", "Si", "Si", "Si", "Si", "Si", "Si", "Si", "Si", "Si", "Si", "Si", "Si", "Si", "Si", "Si", "Si", "Si", "Si", "Si", "Si", "Si", "Si", "Gd", "Gd", "Gd", "Gd", "B", "B", "B", "B", "B", "B", "B", "B", "Gd", "Gd", "Gd", "Gd", "B", "B", "B", "B", "B", "B", "B", "B", "Gd", "Gd", "Gd", "Gd"], "cartesian_positions_angstrom": [[-2.88, 1.688, -15.666], [-0.96, 5.017, -15.665], [-2.84, -1.646, -15.667], [-0.918, 1.689, -15.666], [-3.82, 3.318, -15.664], [-5.748, -0.015, -15.664], [-3.821, 0.009, -15.648], [-5.746, -3.321, -15.648], [-4.684, -1.711, -13.83], [-4.883, 1.619, -13.834], [-1.898, 0.127, -13.826], [-1.901, 3.341, -13.759], [-1.914, 5.367, -11.408], [-0.15, 2.308, -11.409], [-3.671, 2.317, -11.405], [-5.758, 3.329, -10.747], [-3.835, 0.002, -10.752], [-1.908, 3.332, -10.34], [-3.843, 0.003, -8.336], [-5.764, 3.335, -8.333], [-1.917, 3.333, -8.055], [-5.726, 1.135, -7.463], [-1.918, 1.068, -7.464], [-3.879, -2.196, -7.465], [-1.923, 1.11, -5.104], [-3.846, -2.221, -5.104], [0.0, 4.442, -5.104], [0.0, 2.221, -4.318], [-1.923, -1.11, -4.318], [-3.846, 2.221, -4.318], [0.0, 2.221, -1.963], [-1.923, -1.11, -1.963], [-3.846, 2.221, -1.963], [-3.846, 0.0, -1.178], [0.0, 6.662, -1.178], [-1.923, 3.331, -1.178], [-3.846, 0.0, 1.178], [0.0, 6.662, 1.178], [-1.923, 3.331, 1.178], [-1.923, 1.11, 1.963], [-3.846, -2.221, 1.963], [0.0, 4.442, 1.963], [-1.923, 1.11, 4.318], [-3.846, -2.221, 4.318], [0.0, 4.442, 4.318], [0.0, 2.221, 5.104], [-1.923, -1.11, 5.104], [-3.846, 2.221, 5.104], [-3.817, 2.197, 7.465], [-1.966, 5.527, 7.464], [-5.776, -1.068, 7.464], [-5.777, 3.331, 8.055], [-1.931, 3.328, 8.33], [-3.852, -0.003, 8.329], [-5.78, 3.326, 10.343], [-3.856, -0.008, 10.747], [-1.933, 3.324, 10.748], [-0.011, 4.618, 11.409], [-1.775, 1.011, 11.412], [-4.017, 4.341, 11.412], [-5.778, 3.322, 13.772], [-0.012, 3.209, 13.838], [-2.796, 5.046, 13.838], [-2.994, 1.713, 13.842], [-1.931, 3.324, 15.652], [-3.857, -0.01, 15.652], [-4.796, -1.687, 15.669], [-0.949, 4.978, 15.669], [-3.858, 3.347, 15.67], [-1.929, 0.016, 15.67], [-4.839, 1.647, 15.67], [-0.99, 1.644, 15.67], [-5.778, 3.326, 17.608], [-2.893, 4.991, 17.608], [-5.778, -0.006, 17.608], [-2.894, 1.66, 17.608], [-4.812, -1.671, 19.531], [-1.929, -0.005, 19.532], [-4.814, 1.66, 19.531], [-1.929, 3.325, 19.53], [-3.853, 3.326, 19.532], [-0.967, 4.991, 19.531], [-3.853, -0.006, 19.531], [-0.97, 1.66, 19.531], [-5.777, 3.329, 21.46], [-2.892, 4.994, 21.459], [-5.777, -0.003, 21.458], [-2.893, 1.663, 21.46]]}, "structure_relaxed_in_r2scan": {"lattice_angstrom": [[0.0, 6.662, 0.0], [-5.77, -3.331, 0.0], [1.897, -0.035, 39.445]], "species": ["B", "B", "B", "B", "B", "B", "B", "B", "Gd", "Gd", "Gd", "Gd", "Si", "Si", "Si", "Si", "Si", "Si", "Si", "Si", "Si", "Si", "Si", "Si", "Si", "Si", "Si", "Si", "Si", "Si", "Si", "Si", "Si", "Si", "Si", "Si", "Si", "Si", "Si", "Si", "Si", "Si", "Si", "Si", "Si", "Si", "Si", "Si", "Si", "Si", "Si", "Si", "Si", "Si", "Si", "Si", "Si", "Si", "Si", "Si", "Gd", "Gd", "Gd", "Gd", "B", "B", "B", "B", "B", "B", "B", "B", "Gd", "Gd", "Gd", "Gd", "B", "B", "B", "B", "B", "B", "B", "B", "Gd", "Gd", "Gd", "Gd"], "cartesian_positions_angstrom": [[-2.867, 1.712, -15.805], [-0.966, 5.011, -15.803], [-2.848, -1.652, -15.813], [-0.942, 1.706, -15.826], [-3.81, 3.345, -15.812], [-5.766, 0.011, -15.823], [-3.832, 0.02, -15.798], [-5.754, -3.302, -15.798], [-4.75, -1.659, -13.988], [-4.84, 1.66, -13.994], [-1.901, 0.085, -13.982], [-1.896, 3.343, -13.88], [-1.918, 5.412, -11.411], [-0.109, 2.271, -11.402], [-3.718, 2.275, -11.406], [-5.757, 3.314, -10.671], [-3.834, -0.011, -10.671], [-1.91, 3.321, -10.408], [-3.844, -0.006, -8.286], [-5.767, 3.324, -8.286], [-1.922, 3.328, -8.109], [-5.74, 1.116, -7.454], [-1.917, 1.076, -7.456], [-3.864, -2.215, -7.454], [-1.923, 1.11, -5.104], [-3.846, -2.221, -5.104], [0.0, 4.442, -5.104], [0.0, 2.221, -4.318], [-1.923, -1.11, -4.318], [-3.846, 2.221, -4.318], [0.0, 2.221, -1.963], [-1.923, -1.11, -1.963], [-3.846, 2.221, -1.963], [-3.846, 0.0, -1.178], [0.0, 6.662, -1.178], [-1.923, 3.331, -1.178], [-3.846, 0.0, 1.178], [0.0, 6.662, 1.178], [-1.923, 3.331, 1.178], [-1.923, 1.11, 1.963], [-3.846, -2.221, 1.963], [0.0, 4.442, 1.963], [-1.923, 1.11, 4.318], [-3.846, -2.221, 4.318], [0.0, 4.442, 4.318], [0.0, 2.221, 5.104], [-1.923, -1.11, 5.104], [-3.846, 2.221, 5.104], [-3.826, 2.214, 7.447], [-1.954, 5.545, 7.447], [-5.776, -1.074, 7.449], [-5.77, 3.335, 8.082], [-1.925, 3.338, 8.276], [-3.848, 0.006, 8.276], [-5.783, 3.343, 10.373], [-3.859, 0.011, 10.655], [-1.935, 3.349, 10.655], [-0.006, 4.592, 11.378], [-1.81, 1.056, 11.368], [-3.979, 4.384, 11.375], [-5.789, 3.33, 13.826], [-0.012, 3.254, 13.926], [-2.838, 5.017, 13.933], [-2.935, 1.674, 13.931], [-1.929, 3.315, 15.733], [-3.851, -0.008, 15.733], [-4.814, -1.7, 15.742], [-0.948, 4.994, 15.74], [-3.873, 3.332, 15.749], [-1.918, 0.002, 15.761], [-4.836, 1.664, 15.75], [-0.972, 1.638, 15.764], [-5.78, 3.323, 17.748], [-2.893, 4.984, 17.739], [-5.777, -0.008, 17.74], [-2.892, 1.652, 17.743], [-4.816, -1.681, 19.698], [-1.934, -0.012, 19.689], [-4.819, 1.652, 19.693], [-1.934, 3.318, 19.697], [-3.853, 3.324, 19.693], [-0.967, 4.991, 19.697], [-3.852, -0.008, 19.7], [-0.97, 1.66, 19.692], [-5.779, 3.318, 21.646], [-2.893, 4.989, 21.643], [-5.776, -0.012, 21.636], [-2.894, 1.658, 21.648]]}}, {"contact_face": "(10-10)", "contact_strains_percent": [0.5, -2.5], "area_angstrom2": 51.3, "formula": "B35Gd20Si64", "electron_barrier_eV": 0.54, "hole_barrier_eV": 0.58, "interface_energy_J_per_m2": 0.61, "rough_electron_barriers_at_the_semiconductors_upper_and_lower_faces_from_the_field_in_its_middle_eV": [0.44, 0.63], "k_mesh": [4, 4, 1], "largest_force_eV_per_angstrom": 0.069, "relaxation_settled": true, "thickest_mixed_layer_angstrom": 0.0, "contact_atoms": 55, "contact_atoms_over_3.6_angstrom_from_the_semiconductors": 41, "structure_from_the_learned_potential": {"lattice_angstrom": [[7.693, 0.0, 0.0], [-3.846, 6.662, 0.0], [-0.024, -0.902, 39.572]], "species": ["B", "B", "B", "B", "B", "B", "B", "B", "Gd", "Gd", "Gd", "Gd", "B", "B", "Si", "Si", "Si", "Si", "Si", "Si", "Si", "Si", "Si", "Si", "Si", "Si", "Si", "Si", "Si", "Si", "Si", "Si", "Si", "Si", "Si", "Si", "Si", "Si", "Si", "Si", "Si", "Si", "Si", "Si", "Si", "Si", "Si", "Si", "Si", "Si", "Si", "Si", "Si", "Si", "Si", "Si", "Si", "Si", "Si", "Si", "Si", "Si", "Si", "Si", "Si", "Si", "Si", "Si", "Si", "Si", "Si", "Si", "Si", "Si", "Si", "Si", "Si", "Si", "B", "Gd", "Gd", "Gd", "Gd", "B", "B", "B", "B", "B", "B", "B", "B", "Gd", "Gd", "Gd", "Gd", "B", "B", "B", "B", "B", "B", "B", "B", "Gd", "Gd", "Gd", "Gd", "B", "B", "B", "B", "B", "B", "B", "B", "Gd", "Gd", "Gd", "Gd"], "cartesian_positions_angstrom": [[3.85, 3.835, -16.017], [0.004, 3.836, -16.018], [3.85, 0.436, -16.018], [0.003, 0.436, -16.017], [3.852, 5.464, -15.212], [0.005, 5.464, -15.213], [0.005, 2.131, -15.074], [3.851, 2.132, -15.074], [1.931, 0.426, -13.909], [5.777, 0.426, -13.909], [-1.919, 3.823, -13.869], [1.928, 3.823, -13.869], [0.008, 2.139, -13.451], [3.854, 2.139, -13.451], [0.011, 2.204, -11.524], [3.857, 2.204, -11.524], [-1.915, 5.526, -11.408], [1.931, 5.526, -11.408], [0.008, 6.636, -10.608], [3.854, 6.636, -10.608], [1.934, 3.321, -10.6], [5.781, 3.321, -10.6], [0.007, 6.677, -8.254], [-3.84, 6.677, -8.254], [1.93, 3.325, -8.246], [5.776, 3.325, -8.246], [0.006, 4.451, -7.472], [3.852, 4.452, -7.472], [1.93, 1.109, -7.455], [5.776, 1.109, -7.455], [1.923, 1.11, -5.104], [0.0, 4.442, -5.104], [5.77, 1.11, -5.104], [3.846, 4.442, -5.104], [3.846, 2.221, -4.318], [1.923, 5.552, -4.318], [0.0, 2.221, -4.318], [-1.923, 5.552, -4.318], [3.846, 2.221, -1.963], [1.923, 5.552, -1.963], [0.0, 2.221, -1.963], [-1.923, 5.552, -1.963], [-1.923, 3.331, -1.178], [-3.846, 6.662, -1.178], [1.923, 3.331, -1.178], [0.0, 6.662, -1.178], [-1.923, 3.331, 1.178], [-3.846, 6.662, 1.178], [1.923, 3.331, 1.178], [0.0, 6.662, 1.178], [0.0, 4.442, 1.963], [1.923, 1.11, 1.963], [3.846, 4.442, 1.963], [5.77, 1.11, 1.963], [0.0, 4.442, 4.318], [1.923, 1.11, 4.318], [3.846, 4.442, 4.318], [5.77, 1.11, 4.318], [1.923, 5.552, 5.104], [3.846, 2.221, 5.104], [-1.923, 5.552, 5.104], [0.0, 2.221, 5.104], [1.921, 5.554, 7.452], [-1.934, 5.554, 7.452], [3.84, 2.211, 7.464], [-0.007, 2.199, 7.484], [1.921, 3.34, 8.234], [-1.934, 3.34, 8.234], [-0.007, 6.647, 8.232], [3.84, 6.632, 8.28], [3.834, 0.039, 10.578], [1.94, 3.372, 10.586], [5.723, 3.372, 10.587], [-0.012, 0.012, 10.653], [1.92, 1.158, 11.372], [5.747, 1.158, 11.373], [-0.016, 4.462, 11.463], [3.83, 4.446, 11.6], [-0.022, 4.548, 13.379], [1.916, 2.886, 13.797], [5.735, 2.888, 13.798], [-1.959, 6.24, 13.83], [1.909, 6.242, 13.83], [-0.022, 4.553, 14.997], [-0.024, 1.226, 15.071], [3.824, 1.232, 15.078], [3.824, 4.564, 15.157], [3.822, 2.912, 15.864], [3.821, 6.213, 15.867], [-0.024, 6.27, 15.917], [-0.024, 2.853, 15.916], [1.897, 4.561, 16.842], [-1.942, 4.561, 16.842], [5.748, 1.233, 16.844], [1.9, 1.233, 16.844], [3.824, 2.906, 17.863], [-0.022, 2.889, 17.838], [3.824, 6.221, 17.864], [-0.022, 6.236, 17.838], [3.823, 4.564, 18.783], [-0.022, 4.564, 18.78], [-0.022, 1.228, 18.782], [3.824, 1.237, 18.781], [1.9, 6.23, 19.737], [-1.943, 6.229, 19.737], [5.75, 2.896, 19.738], [1.9, 2.896, 19.738], [3.825, 4.564, 20.697], [-0.021, 4.564, 20.69], [-0.021, 1.23, 20.702], [3.825, 1.234, 20.701], [3.825, 6.234, 21.64], [-0.021, 6.235, 21.638], [-0.021, 2.891, 21.638], [3.825, 2.891, 21.639], [5.749, 1.233, 22.64], [1.903, 1.233, 22.64], [-1.944, 4.56, 22.618], [1.903, 4.56, 22.618]]}, "structure_relaxed_in_r2scan": {"lattice_angstrom": [[7.693, 0.0, 0.0], [-3.846, 6.662, 0.0], [-0.029, -0.901, 39.652]], "species": ["B", "B", "B", "B", "B", "B", "B", "B", "Gd", "Gd", "Gd", "Gd", "B", "B", "Si", "Si", "Si", "Si", "Si", "Si", "Si", "Si", "Si", "Si", "Si", "Si", "Si", "Si", "Si", "Si", "Si", "Si", "Si", "Si", "Si", "Si", "Si", "Si", "Si", "Si", "Si", "Si", "Si", "Si", "Si", "Si", "Si", "Si", "Si", "Si", "Si", "Si", "Si", "Si", "Si", "Si", "Si", "Si", "Si", "Si", "Si", "Si", "Si", "Si", "Si", "Si", "Si", "Si", "Si", "Si", "Si", "Si", "Si", "Si", "Si", "Si", "Si", "Si", "B", "Gd", "Gd", "Gd", "Gd", "B", "B", "B", "B", "B", "B", "B", "B", "Gd", "Gd", "Gd", "Gd", "B", "B", "B", "B", "B", "B", "B", "B", "Gd", "Gd", "Gd", "Gd", "B", "B", "B", "B", "B", "B", "B", "B", "Gd", "Gd", "Gd", "Gd"], "cartesian_positions_angstrom": [[3.856, 3.836, -16.061], [0.006, 3.835, -16.061], [3.85, 0.428, -16.06], [0.001, 0.426, -16.062], [3.851, 5.461, -15.248], [0.007, 5.46, -15.257], [0.003, 2.136, -15.113], [3.852, 2.141, -15.113], [1.927, 0.394, -13.871], [5.778, 0.392, -13.88], [-1.923, 3.843, -13.844], [1.928, 3.841, -13.837], [0.011, 2.143, -13.497], [3.857, 2.139, -13.496], [0.012, 2.2, -11.541], [3.858, 2.198, -11.542], [-1.911, 5.529, -11.363], [1.937, 5.534, -11.363], [0.009, 6.643, -10.584], [3.858, 6.646, -10.584], [1.938, 3.313, -10.61], [5.783, 3.31, -10.609], [0.006, 6.685, -8.235], [-3.84, 6.685, -8.235], [1.929, 3.316, -8.252], [5.775, 3.314, -8.252], [0.004, 4.449, -7.479], [3.851, 4.45, -7.479], [1.928, 1.11, -7.445], [5.774, 1.109, -7.445], [1.923, 1.11, -5.104], [0.0, 4.442, -5.104], [5.77, 1.11, -5.104], [3.846, 4.442, -5.104], [3.846, 2.221, -4.318], [1.923, 5.552, -4.318], [0.0, 2.221, -4.318], [-1.923, 5.552, -4.318], [3.846, 2.221, -1.963], [1.923, 5.552, -1.963], [0.0, 2.221, -1.963], [-1.923, 5.552, -1.963], [-1.923, 3.331, -1.178], [-3.846, 6.662, -1.178], [1.923, 3.331, -1.178], [0.0, 6.662, -1.178], [-1.923, 3.331, 1.178], [-3.846, 6.662, 1.178], [1.923, 3.331, 1.178], [0.0, 6.662, 1.178], [0.0, 4.442, 1.963], [1.923, 1.11, 1.963], [3.846, 4.442, 1.963], [5.77, 1.11, 1.963], [0.0, 4.442, 4.318], [1.923, 1.11, 4.318], [3.846, 4.442, 4.318], [5.77, 1.11, 4.318], [1.923, 5.552, 5.104], [3.846, 2.221, 5.104], [-1.923, 5.552, 5.104], [0.0, 2.221, 5.104], [1.919, 5.556, 7.442], [-1.926, 5.559, 7.444], [3.84, 2.222, 7.468], [-0.008, 2.211, 7.479], [1.915, 3.349, 8.232], [-1.932, 3.351, 8.236], [-0.004, 6.654, 8.219], [3.839, 6.64, 8.236], [3.834, 0.035, 10.561], [1.927, 3.381, 10.588], [5.724, 3.388, 10.595], [-0.013, 0.036, 10.589], [1.919, 1.156, 11.338], [5.746, 1.158, 11.339], [-0.018, 4.476, 11.486], [3.822, 4.492, 11.544], [-0.025, 4.536, 13.423], [1.923, 2.884, 13.77], [5.749, 2.881, 13.769], [-1.986, 6.242, 13.794], [1.921, 6.247, 13.804], [-0.018, 4.546, 15.037], [-0.024, 1.224, 15.107], [3.826, 1.233, 15.11], [3.823, 4.556, 15.212], [3.823, 2.902, 15.89], [3.826, 6.212, 15.902], [-0.02, 6.264, 15.93], [-0.021, 2.857, 15.945], [1.881, 4.562, 16.875], [-1.925, 4.556, 16.878], [5.748, 1.231, 16.84], [1.901, 1.23, 16.848], [3.818, 2.904, 17.876], [-0.028, 2.884, 17.874], [3.828, 6.213, 17.874], [-0.017, 6.24, 17.869], [3.826, 4.559, 18.797], [-0.021, 4.56, 18.811], [-0.019, 1.231, 18.8], [3.822, 1.227, 18.798], [1.899, 6.224, 19.766], [-1.949, 6.222, 19.773], [5.75, 2.895, 19.768], [1.901, 2.899, 19.774], [3.825, 4.559, 20.728], [-0.021, 4.563, 20.724], [-0.024, 1.219, 20.726], [3.822, 1.239, 20.725], [3.818, 6.234, 21.67], [-0.032, 6.23, 21.67], [-0.014, 2.889, 21.669], [3.829, 2.886, 21.668], [5.748, 1.23, 22.681], [1.902, 1.23, 22.672], [-1.947, 4.558, 22.682], [1.9, 4.561, 22.682]]}}, {"contact_face": "(0001)", "contact_strains_percent": [2.4, 2.4], "area_angstrom2": 89.7, "formula": "B54Gd36Si112", "electron_barrier_eV": 0.49, "hole_barrier_eV": 0.63, "interface_energy_J_per_m2": 0.43, "k_mesh": [4, 4, 1], "largest_force_eV_per_angstrom": 0.032, "relaxation_settled": true, "thickest_mixed_layer_angstrom": 0.0, "contact_atoms": 90, "contact_atoms_over_3.6_angstrom_from_the_semiconductors": 72, "structure_from_the_learned_potential": {"lattice_angstrom": [[-1.923, 9.993, 0.0], [-7.693, -6.662, 0.0], [0.644, -0.365, 39.094]], "species": ["B", "B", "B", "B", "B", "B", "B", "B", "B", "B", "B", "B", "B", "B", "B", "B", "B", "B", "Gd", "Gd", "Gd", "Gd", "Gd", "Gd", "Gd", "Gd", "Gd", "Si", "Si", "Si", "Si", "Si", "Si", "Si", "Si", "Si", "Si", "Si", "Si", "Si", "Si", "Si", "Si", "Si", "Si", "Si", "Si", "Si", "Si", "Si", "Si", "Si", "Si", "Si", "Si", "Si", "Si", "Si", "Si", "Si", "Si", "Si", "Si", "Si", "Si", "Si", "Si", "Si", "Si", "Si", "Si", "Si", "Si", "Si", "Si", "Si", "Si", "Si", "Si", "Si", "Si", "Si", "Si", "Si", "Si", "Si", "Si", "Si", "Si", "Si", "Si", "Si", "Si", "Si", "Si", "Si", "Si", "Si", "Si", "Si", "Si", "Si", "Si", "Si", "Si", "Si", "Si", "Si", "Si", "Si", "Si", "Si", "Si", "Si", "Si", "Si", "Si", "Si", "Si", "Si", "Si", "Si", "Si", "Si", "Si", "Si", "Si", "Si", "Si", "Si", "Si", "Si", "Si", "Si", "Si", "Si", "Si", "Si", "Si", "Gd", "Gd", "Gd", "Gd", "Gd", "Gd", "Gd", "Gd", "Gd", "B", "B", "B", "B", "B", "B", "B", "B", "B", "B", "B", "B", "B", "B", "B", "B", "B", "B", "Gd", "Gd", "Gd", "Gd", "Gd", "Gd", "Gd", "Gd", "Gd", "B", "B", "B", "B", "B", "B", "B", "B", "B", "B", "B", "B", "B", "B", "B", "B", "B", "B", "Gd", "Gd", "Gd", "Gd", "Gd", "Gd", "Gd", "Gd", "Gd"], "cartesian_positions_angstrom": [[-1.945, 3.335, -15.735], [-2.64, 1.487, -15.726], [-3.206, 4.872, -15.728], [-7.681, -3.002, -15.725], [-2.554, 6.681, -15.708], [-3.871, 8.174, -15.702], [-5.161, -0.748, -15.701], [-6.443, -4.464, -15.704], [-7.711, 2.23, -15.702], [-4.528, 1.141, -15.704], [-6.407, 5.928, -15.699], [-5.172, 4.505, -15.702], [-7.012, -1.109, -15.701], [-1.335, -0.036, -15.697], [-8.325, 0.397, -15.685], [-5.817, 2.617, -15.68], [-8.996, 3.683, -15.68], [-3.866, -2.212, -15.671], [-1.214, 5.144, -14.001], [-3.874, 3.081, -13.986], [-0.759, 1.804, -13.975], [-4.405, 6.379, -13.825], [-5.776, -2.703, -13.823], [-6.411, 0.761, -13.823], [-1.937, 8.501, -13.824], [-3.338, -0.312, -13.818], [-7.094, 4.091, -13.816], [-7.688, 2.218, -11.489], [-5.726, -1.05, -11.434], [-1.889, -1.164, -11.434], [-5.822, 5.549, -11.435], [-3.764, 1.976, -11.416], [-7.498, -4.272, -11.409], [-2.148, 5.617, -11.409], [-1.907, 3.329, -10.739], [-5.709, 3.258, -10.703], [-7.764, -0.008, -10.69], [-7.649, -6.588, -10.693], [-3.953, 6.678, -10.484], [-5.679, -3.235, -10.483], [-3.793, -0.111, -10.476], [-1.916, 3.334, -8.332], [-5.757, 3.323, -8.309], [-9.604, 3.344, -8.303], [-7.698, 0.003, -8.302], [-3.865, 6.65, -8.164], [-5.764, -3.3, -8.163], [-3.818, -0.011, -8.158], [-7.678, 4.433, -7.48], [-1.913, 7.787, -7.478], [-5.778, 1.113, -7.478], [-3.838, 4.408, -7.472], [-7.72, -2.204, -7.47], [-1.889, 1.134, -7.469], [-3.841, -2.219, -7.405], [-7.693, -2.221, -5.104], [-1.923, 7.773, -5.104], [-5.77, 1.11, -5.104], [-7.693, 4.442, -5.104], [-1.923, 1.11, -5.104], [-3.846, 4.442, -5.104], [-3.846, -2.221, -5.104], [-5.77, -1.11, -4.318], [-7.693, 2.221, -4.318], [-3.846, 2.221, -4.318], [-5.77, 5.552, -4.318], [-7.693, -4.442, -4.318], [-1.923, 5.552, -4.318], [-1.923, -1.11, -4.318], [-5.77, -1.11, -1.963], [-7.693, 2.221, -1.963], [-3.846, 2.221, -1.963], [-5.77, 5.552, -1.963], [-7.693, -4.442, -1.963], [-1.923, 5.552, -1.963], [-1.923, -1.11, -1.963], [-3.846, 0.0, -1.178], [-5.77, 3.331, -1.178], [-1.923, 3.331, -1.178], [-3.846, 6.662, -1.178], [-5.77, -3.331, -1.178], [-7.693, 0.0, -1.178], [-1.923, 9.993, -1.178], [-3.846, 0.0, 1.178], [-5.77, 3.331, 1.178], [-1.923, 3.331, 1.178], [-3.846, 6.662, 1.178], [-5.77, -3.331, 1.178], [-7.693, 0.0, 1.178], [-1.923, 9.993, 1.178], [-1.923, 1.11, 1.963], [-3.846, 4.442, 1.963], [-7.693, -2.221, 1.963], [-1.923, 7.773, 1.963], [-3.846, -2.221, 1.963], [-5.77, 1.11, 1.963], [-7.693, 4.442, 1.963], [-1.923, 1.11, 4.318], [-3.846, 4.442, 4.318], [-7.693, -2.221, 4.318], [-1.923, 7.773, 4.318], [-3.846, -2.221, 4.318], [-5.77, 1.11, 4.318], [-7.693, 4.442, 4.318], [-7.693, -4.442, 5.104], [-1.923, 5.552, 5.104], [-5.77, -1.11, 5.104], [-7.693, 2.221, 5.104], [-1.923, -1.11, 5.104], [-3.846, 2.221, 5.104], [-5.77, 5.552, 5.104], [-5.777, 5.551, 7.406], [-5.78, -1.077, 7.47], [-1.897, 5.537, 7.47], [-7.729, 2.198, 7.471], [-3.84, 2.22, 7.479], [-1.936, -1.101, 7.477], [-7.705, -4.456, 7.479], [-5.753, -3.319, 8.161], [-3.853, 6.633, 8.161], [-5.801, 3.344, 8.161], [-3.858, 0.006, 8.299], [-1.919, 3.33, 8.3], [-1.936, 9.981, 8.304], [-7.699, -0.002, 8.331], [-5.823, 3.44, 10.482], [-5.662, -3.355, 10.482], [-3.932, 6.565, 10.481], [-3.905, 0.063, 10.691], [-1.848, 3.336, 10.694], [-1.974, 9.912, 10.699], [-7.702, -0.004, 10.742], [-5.838, 1.345, 11.411], [-7.464, -2.294, 11.418], [-2.112, 7.589, 11.421], [-7.738, 4.488, 11.433], [-3.89, 4.384, 11.436], [-3.794, -2.228, 11.436], [-1.94, 1.108, 11.488], [-7.716, -5.145, 13.824], [-2.563, -0.743, 13.828], [-3.247, 2.583, 13.83], [-3.881, 6.051, 13.828], [-6.319, 3.663, 13.833], [-5.246, -3.022, 13.833], [-8.452, -1.788, 13.99], [-8.906, 1.549, 13.995], [-5.79, 0.276, 13.998], [-5.788, 5.562, 15.674], [-0.661, -0.329, 15.683], [-3.839, 0.731, 15.684], [-1.328, 2.954, 15.684], [-4.483, -1.153, 15.701], [-8.319, 3.39, 15.701], [-2.642, 4.459, 15.702], [-1.942, 1.12, 15.704], [-5.782, -4.823, 15.702], [-3.247, -2.578, 15.704], [-3.216, 7.812, 15.707], [-4.492, 4.098, 15.705], [-5.127, 2.209, 15.708], [-7.103, -3.327, 15.708], [-7.015, 1.865, 15.728], [-6.457, -1.523, 15.728], [-1.976, 6.347, 15.729], [-7.714, 0.01, 15.738], [-7.714, -5.168, 17.636], [-2.582, -0.728, 17.636], [-8.991, 1.503, 17.646], [-5.15, -2.958, 17.637], [-3.873, 5.941, 17.637], [-8.364, -1.841, 17.648], [-6.422, 3.716, 17.636], [-3.228, 2.601, 17.637], [-5.782, 0.373, 17.647], [-7.068, -3.322, 19.548], [-1.944, 1.124, 19.547], [-8.347, 3.345, 19.549], [-4.505, -1.103, 19.548], [-3.221, 7.789, 19.548], [-7.707, 0.014, 19.551], [-5.786, 5.563, 19.547], [-2.584, 4.459, 19.547], [-5.147, 2.234, 19.55], [-5.789, -4.803, 19.548], [-0.663, -0.359, 19.547], [-7.065, 1.862, 19.55], [-3.224, -2.578, 19.55], [-1.941, 6.308, 19.549], [-6.426, -1.474, 19.55], [-4.505, 4.088, 19.549], [-1.302, 2.971, 19.546], [-3.862, 0.751, 19.547], [-7.717, -5.179, 21.454], [-2.591, -0.728, 21.466], [-8.992, 1.495, 21.464], [-5.141, -2.954, 21.465], [-3.864, 5.947, 21.464], [-8.343, -1.835, 21.451], [-6.432, 3.716, 21.466], [-3.233, 2.614, 21.454], [-5.786, 0.386, 21.464]]}, "structure_relaxed_in_r2scan": {"lattice_angstrom": [[-1.923, 9.993, 0.0], [-7.693, -6.662, 0.0], [0.633, -0.367, 39.395]], "species": ["B", "B", "B", "B", "B", "B", "B", "B", "B", "B", "B", "B", "B", "B", "B", "B", "B", "B", "Gd", "Gd", "Gd", "Gd", "Gd", "Gd", "Gd", "Gd", "Gd", "Si", "Si", "Si", "Si", "Si", "Si", "Si", "Si", "Si", "Si", "Si", "Si", "Si", "Si", "Si", "Si", "Si", "Si", "Si", "Si", "Si", "Si", "Si", "Si", "Si", "Si", "Si", "Si", "Si", "Si", "Si", "Si", "Si", "Si", "Si", "Si", "Si", "Si", "Si", "Si", "Si", "Si", "Si", "Si", "Si", "Si", "Si", "Si", "Si", "Si", "Si", "Si", "Si", "Si", "Si", "Si", "Si", "Si", "Si", "Si", "Si", "Si", "Si", "Si", "Si", "Si", "Si", "Si", "Si", "Si", "Si", "Si", "Si", "Si", "Si", "Si", "Si", "Si", "Si", "Si", "Si", "Si", "Si", "Si", "Si", "Si", "Si", "Si", "Si", "Si", "Si", "Si", "Si", "Si", "Si", "Si", "Si", "Si", "Si", "Si", "Si", "Si", "Si", "Si", "Si", "Si", "Si", "Si", "Si", "Si", "Si", "Si", "Gd", "Gd", "Gd", "Gd", "Gd", "Gd", "Gd", "Gd", "Gd", "B", "B", "B", "B", "B", "B", "B", "B", "B", "B", "B", "B", "B", "B", "B", "B", "B", "B", "Gd", "Gd", "Gd", "Gd", "Gd", "Gd", "Gd", "Gd", "Gd", "B", "B", "B", "B", "B", "B", "B", "B", "B", "B", "B", "B", "B", "B", "B", "B", "B", "B", "Gd", "Gd", "Gd", "Gd", "Gd", "Gd", "Gd", "Gd", "Gd"], "cartesian_positions_angstrom": [[-1.935, 3.336, -15.831], [-2.624, 1.466, -15.818], [-3.213, 4.876, -15.816], [-7.662, -2.986, -15.818], [-2.562, 6.704, -15.805], [-3.862, 8.165, -15.798], [-5.153, -0.75, -15.799], [-6.405, -4.463, -15.806], [-7.702, 2.234, -15.814], [-4.53, 1.115, -15.801], [-6.408, 5.925, -15.794], [-5.163, 4.507, -15.792], [-7.004, -1.112, -15.796], [-1.334, -0.037, -15.791], [-8.326, 0.413, -15.786], [-5.823, 2.599, -15.785], [-8.961, 3.679, -15.784], [-3.86, -2.213, -15.764], [-1.237, 5.164, -14.086], [-3.858, 3.033, -14.084], [-0.713, 1.824, -14.078], [-4.413, 6.354, -13.915], [-5.786, -2.684, -13.922], [-6.42, 0.743, -13.915], [-1.932, 8.529, -13.912], [-3.311, -0.318, -13.914], [-7.056, 4.079, -13.916], [-7.695, 2.223, -11.477], [-5.73, -1.057, -11.436], [-1.9, -1.166, -11.439], [-5.831, 5.558, -11.432], [-3.798, 2.06, -11.39], [-7.572, -4.322, -11.388], [-2.085, 5.596, -11.386], [-1.918, 3.334, -10.652], [-5.738, 3.292, -10.655], [-7.738, -0.003, -10.654], [-7.675, -6.618, -10.653], [-3.931, 6.666, -10.511], [-5.721, -3.257, -10.511], [-3.804, -0.073, -10.51], [-1.921, 3.332, -8.277], [-5.767, 3.324, -8.276], [-9.61, 3.334, -8.275], [-7.696, 0.003, -8.276], [-3.868, 6.656, -8.182], [-5.763, -3.306, -8.182], [-3.826, -0.016, -8.182], [-7.686, 4.438, -7.474], [-1.919, 7.777, -7.472], [-5.772, 1.109, -7.472], [-3.844, 4.421, -7.464], [-7.707, -2.209, -7.462], [-1.902, 1.12, -7.462], [-3.844, -2.221, -7.412], [-7.693, -2.221, -5.104], [-1.923, 7.773, -5.104], [-5.77, 1.11, -5.104], [-7.693, 4.442, -5.104], [-1.923, 1.11, -5.104], [-3.846, 4.442, -5.104], [-3.846, -2.221, -5.104], [-5.77, -1.11, -4.318], [-7.693, 2.221, -4.318], [-3.846, 2.221, -4.318], [-5.77, 5.552, -4.318], [-7.693, -4.442, -4.318], [-1.923, 5.552, -4.318], [-1.923, -1.11, -4.318], [-5.77, -1.11, -1.963], [-7.693, 2.221, -1.963], [-3.846, 2.221, -1.963], [-5.77, 5.552, -1.963], [-7.693, -4.442, -1.963], [-1.923, 5.552, -1.963], [-1.923, -1.11, -1.963], [-3.846, 0.0, -1.178], [-5.77, 3.331, -1.178], [-1.923, 3.331, -1.178], [-3.846, 6.662, -1.178], [-5.77, -3.331, -1.178], [-7.693, 0.0, -1.178], [-1.923, 9.993, -1.178], [-3.846, 0.0, 1.178], [-5.77, 3.331, 1.178], [-1.923, 3.331, 1.178], [-3.846, 6.662, 1.178], [-5.77, -3.331, 1.178], [-7.693, 0.0, 1.178], [-1.923, 9.993, 1.178], [-1.923, 1.11, 1.963], [-3.846, 4.442, 1.963], [-7.693, -2.221, 1.963], [-1.923, 7.773, 1.963], [-3.846, -2.221, 1.963], [-5.77, 1.11, 1.963], [-7.693, 4.442, 1.963], [-1.923, 1.11, 4.318], [-3.846, 4.442, 4.318], [-7.693, -2.221, 4.318], [-1.923, 7.773, 4.318], [-3.846, -2.221, 4.318], [-5.77, 1.11, 4.318], [-7.693, 4.442, 4.318], [-7.693, -4.442, 5.104], [-1.923, 5.552, 5.104], [-5.77, -1.11, 5.104], [-7.693, 2.221, 5.104], [-1.923, -1.11, 5.104], [-3.846, 2.221, 5.104], [-5.77, 5.552, 5.104], [-5.774, 5.552, 7.405], [-5.773, -1.089, 7.456], [-1.91, 5.542, 7.456], [-7.716, 2.212, 7.457], [-3.845, 2.224, 7.467], [-1.931, -1.105, 7.466], [-7.699, -4.446, 7.467], [-5.75, -3.323, 8.167], [-3.854, 6.639, 8.166], [-5.792, 3.348, 8.17], [-3.85, 0.007, 8.264], [-1.921, 3.33, 8.267], [-1.932, 9.99, 8.266], [-7.696, -0.0, 8.266], [-5.819, 3.41, 10.492], [-5.684, -3.333, 10.489], [-3.898, 6.588, 10.487], [-3.882, 0.039, 10.635], [-1.88, 3.338, 10.64], [-1.948, 9.947, 10.638], [-7.697, -0.002, 10.634], [-5.818, 1.277, 11.364], [-7.527, -2.265, 11.366], [-2.047, 7.645, 11.363], [-7.727, 4.503, 11.414], [-3.891, 4.394, 11.412], [-3.784, -2.229, 11.411], [-1.929, 1.11, 11.453], [-7.712, -5.176, 13.869], [-2.593, -0.728, 13.876], [-3.226, 2.602, 13.872], [-3.862, 6.036, 13.877], [-6.331, 3.666, 13.877], [-5.235, -3.005, 13.87], [-8.415, -1.811, 14.037], [-8.935, 1.53, 14.041], [-5.793, 0.315, 14.047], [-5.787, 5.564, 15.716], [-0.688, -0.327, 15.739], [-3.825, 0.751, 15.739], [-1.321, 2.939, 15.739], [-4.485, -1.158, 15.745], [-8.313, 3.39, 15.747], [-2.643, 4.462, 15.75], [-1.946, 1.117, 15.768], [-5.785, -4.814, 15.753], [-3.24, -2.575, 15.749], [-3.244, 7.814, 15.759], [-4.492, 4.1, 15.753], [-5.115, 2.233, 15.758], [-7.088, -3.351, 15.759], [-7.024, 1.884, 15.774], [-6.44, -1.53, 15.77], [-1.986, 6.336, 15.774], [-7.717, 0.012, 15.786], [-7.712, -5.175, 17.741], [-2.588, -0.727, 17.739], [-8.996, 1.506, 17.741], [-5.148, -2.963, 17.738], [-3.877, 5.939, 17.74], [-8.366, -1.848, 17.744], [-6.42, 3.719, 17.736], [-3.224, 2.607, 17.742], [-5.776, 0.373, 17.743], [-7.07, -3.327, 19.675], [-1.947, 1.119, 19.688], [-8.345, 3.344, 19.676], [-4.509, -1.107, 19.668], [-3.226, 7.786, 19.669], [-7.713, 0.015, 19.669], [-5.789, 5.562, 19.668], [-2.588, 4.458, 19.676], [-5.152, 2.232, 19.678], [-5.789, -4.803, 19.679], [-0.67, -0.36, 19.672], [-7.068, 1.864, 19.66], [-3.226, -2.578, 19.681], [-1.945, 6.31, 19.674], [-6.427, -1.475, 19.672], [-4.506, 4.09, 19.68], [-1.302, 2.968, 19.678], [-3.863, 0.751, 19.67], [-7.712, -5.185, 21.609], [-2.594, -0.736, 21.613], [-8.996, 1.496, 21.607], [-5.138, -2.956, 21.609], [-3.868, 5.946, 21.61], [-8.343, -1.832, 21.605], [-6.427, 3.71, 21.61], [-3.239, 2.609, 21.606], [-5.79, 0.377, 21.606]]}}, {"contact_face": "(10-11)", "contact_strains_percent": [0.5, -1.4], "area_angstrom2": 64.1, "formula": "B47Gd28Si70", "electron_barrier_eV": 0.23, "hole_barrier_eV": 0.89, "interface_energy_J_per_m2": 0.73, "rough_electron_barriers_at_the_semiconductors_upper_and_lower_faces_from_the_field_in_its_middle_eV": [0.07, 0.4], "k_mesh": [4, 4, 1], "largest_force_eV_per_angstrom": 0.087, "relaxation_settled": true, "thickest_mixed_layer_angstrom": 2.1, "contact_atoms": 75, "contact_atoms_over_3.6_angstrom_from_the_semiconductors": 46, "structure_from_the_learned_potential": {"lattice_angstrom": [[0.0, 6.662, 0.0], [-9.616, -3.331, 0.0], [-2.686, -3.563, 36.931]], "species": ["B", "B", "B", "B", "Gd", "Gd", "Gd", "Gd", "B", "B", "B", "B", "B", "B", "B", "B", "Gd", "Gd", "Gd", "Gd", "B", "B", "B", "Si", "Si", "Si", "Si", "Si", "Gd", "Gd", "Si", "Si", "Si", "Si", "Si", "Si", "Si", "Si", "Si", "Si", "Si", "Si", "Si", "Si", "Si", "Si", "Si", "Si", "Si", "Si", "Si", "Si", "Si", "Si", "Si", "Si", "Si", "Si", "Si", "Si", "Si", "Si", "Si", "Si", "Si", "Si", "Si", "Si", "Si", "Si", "Si", "Si", "Si", "Si", "Si", "Si", "Si", "Si", "Si", "Si", "Si", "Si", "Si", "Si", "Si", "Si", "Si", "Si", "Si", "Si", "Gd", "Gd", "Si", "Si", "Si", "Si", "Si", "B", "B", "B", "B", "Gd", "Gd", "Gd", "Gd", "B", "B", "B", "B", "B", "B", "B", "B", "Gd", "Gd", "Gd", "Gd", "B", "B", "B", "B", "B", "B", "B", "B", "Gd", "Gd", "Gd", "Gd", "B", "B", "B", "B", "B", "B", "B", "B", "Gd", "Gd", "Gd", "Gd", "B", "B", "B", "B"], "cartesian_positions_angstrom": [[-6.497, 2.486, -15.452], [-1.665, 4.142, -15.435], [-6.484, -0.838, -15.425], [-1.667, 0.819, -15.423], [-3.78, -0.835, -15.082], [-8.585, 0.808, -15.08], [-3.77, 2.475, -15.074], [-8.597, -2.509, -15.064], [-5.927, 4.153, -14.689], [-1.103, 5.804, -14.683], [-5.942, 0.842, -14.677], [-1.11, 2.471, -14.669], [-4.79, 4.07, -13.303], [-9.573, 2.464, -13.268], [-4.874, 0.95, -13.179], [-9.592, -0.873, -13.13], [-6.918, 2.543, -12.729], [-6.915, -0.861, -12.717], [-1.99, 4.175, -12.716], [-2.027, 0.865, -12.673], [-4.311, 2.519, -12.54], [-9.006, 0.727, -12.535], [-9.044, -2.552, -12.48], [-4.174, -0.818, -12.289], [-9.623, 2.685, -11.034], [-4.97, 3.956, -10.896], [-7.948, 0.986, -10.657], [-2.973, 2.704, -10.516], [-5.143, 0.986, -10.307], [-0.158, 2.214, -10.265], [-5.734, 3.358, -8.394], [-9.619, 3.304, -8.372], [-7.699, 0.098, -8.312], [-2.024, 3.289, -8.239], [-3.77, -0.068, -8.196], [-7.691, -2.227, -7.558], [-0.055, 4.45, -7.492], [-1.888, 1.078, -7.434], [-3.885, 4.419, -7.419], [-5.715, 1.141, -7.43], [-7.693, -2.221, -5.104], [-3.846, 4.442, -5.104], [-5.77, 1.11, -5.104], [0.0, 4.442, -5.104], [-1.923, 1.11, -5.104], [-5.77, -1.11, -4.318], [-1.923, 5.552, -4.318], [-3.846, 2.221, -4.318], [-7.693, 2.221, -4.318], [0.0, 2.221, -4.318], [-5.77, -1.11, -1.963], [-1.923, 5.552, -1.963], [-3.846, 2.221, -1.963], [-7.693, 2.221, -1.963], [0.0, 2.221, -1.963], [-3.846, 0.0, -1.178], [0.0, 6.662, -1.178], [-1.923, 3.331, -1.178], [-5.77, 3.331, -1.178], [-7.693, 0.0, -1.178], [-3.846, 0.0, 1.178], [0.0, 6.662, 1.178], [-1.923, 3.331, 1.178], [-5.77, 3.331, 1.178], [-7.693, 0.0, 1.178], [-1.923, 1.11, 1.963], [-7.693, -2.221, 1.963], [0.0, 4.442, 1.963], [-3.846, 4.442, 1.963], [-5.77, 1.11, 1.963], [-1.923, 1.11, 4.318], [-7.693, -2.221, 4.318], [0.0, 4.442, 4.318], [-3.846, 4.442, 4.318], [-5.77, 1.11, 4.318], [0.0, 2.221, 5.104], [-5.77, -1.11, 5.104], [-7.693, 2.221, 5.104], [-1.923, 5.552, 5.104], [-3.846, 2.221, 5.104], [-1.879, 5.612, 7.381], [-0.068, 2.226, 7.475], [-3.919, 2.249, 7.462], [-5.733, -1.14, 7.481], [-7.667, 2.214, 7.526], [-3.751, 0.024, 8.223], [-2.073, 3.468, 8.248], [-9.616, 3.297, 8.319], [-7.696, -0.112, 8.317], [-5.779, 3.354, 8.403], [-5.664, 1.0, 10.207], [-0.599, 2.136, 10.321], [-2.768, 0.27, 10.486], [-2.283, 4.449, 10.515], [-7.424, -1.186, 10.604], [-0.345, 5.884, 10.714], [-5.728, 3.802, 11.025], [-1.418, 0.501, 12.339], [-6.347, -0.926, 12.425], [-1.523, 3.872, 12.419], [-6.264, 2.339, 12.435], [-3.638, 2.265, 12.556], [-8.492, 0.633, 12.626], [-8.432, -2.768, 12.685], [-3.767, -1.108, 12.708], [-0.936, 2.223, 13.025], [-5.742, 0.655, 13.044], [-0.98, 5.543, 13.124], [-5.763, 3.924, 13.231], [-9.442, -1.09, 14.583], [-4.613, 0.626, 14.58], [-9.447, 2.238, 14.59], [-4.626, 3.934, 14.621], [-1.955, 0.583, 14.952], [-1.958, 3.897, 14.975], [-6.775, -1.05, 14.993], [-6.766, 2.252, 14.989], [-8.88, 0.581, 15.339], [-4.057, 2.254, 15.342], [-8.877, -2.741, 15.351], [-4.059, -1.068, 15.364], [-2.941, 5.592, 16.886], [-7.753, 3.92, 16.89], [-2.937, 2.251, 16.883], [-7.754, 0.586, 16.893], [-0.255, 2.252, 17.266], [-5.059, 0.591, 17.269], [-0.255, 5.585, 17.267], [-5.06, 3.921, 17.274], [-2.37, 3.92, 17.657], [-7.184, 2.254, 17.664], [-2.37, 0.588, 17.654], [-7.182, -1.078, 17.663], [-1.244, 3.92, 19.18], [-6.051, 2.252, 19.188], [-1.245, 0.588, 19.179], [-6.052, -1.078, 19.183], [-8.178, -2.741, 19.576], [-3.366, -1.079, 19.574], [-8.176, 0.59, 19.575], [-3.366, 2.253, 19.57], [-0.68, 2.257, 19.951], [-5.482, 0.585, 19.96], [-0.675, 5.586, 19.954], [-5.481, 3.917, 19.958]]}, "structure_relaxed_in_r2scan": {"lattice_angstrom": [[0.0, 6.662, 0.0], [-9.616, -3.331, 0.0], [-2.75, -3.54, 37.015]], "species": ["B", "B", "B", "B", "Gd", "Gd", "Gd", "Gd", "B", "B", "B", "B", "B", "B", "B", "B", "Gd", "Gd", "Gd", "Gd", "B", "B", "B", "Si", "Si", "Si", "Si", "Si", "Gd", "Gd", "Si", "Si", "Si", "Si", "Si", "Si", "Si", "Si", "Si", "Si", "Si", "Si", "Si", "Si", "Si", "Si", "Si", "Si", "Si", "Si", "Si", "Si", "Si", "Si", "Si", "Si", "Si", "Si", "Si", "Si", "Si", "Si", "Si", "Si", "Si", "Si", "Si", "Si", "Si", "Si", "Si", "Si", "Si", "Si", "Si", "Si", "Si", "Si", "Si", "Si", "Si", "Si", "Si", "Si", "Si", "Si", "Si", "Si", "Si", "Si", "Gd", "Gd", "Si", "Si", "Si", "Si", "Si", "B", "B", "B", "B", "Gd", "Gd", "Gd", "Gd", "B", "B", "B", "B", "B", "B", "B", "B", "Gd", "Gd", "Gd", "Gd", "B", "B", "B", "B", "B", "B", "B", "B", "Gd", "Gd", "Gd", "Gd", "B", "B", "B", "B", "B", "B", "B", "B", "Gd", "Gd", "Gd", "Gd", "B", "B", "B", "B"], "cartesian_positions_angstrom": [[-6.493, 2.48, -15.464], [-1.662, 4.147, -15.437], [-6.477, -0.848, -15.435], [-1.657, 0.806, -15.428], [-3.777, -0.837, -15.088], [-8.57, 0.802, -15.079], [-3.753, 2.469, -15.08], [-8.584, -2.515, -15.071], [-5.916, 4.15, -14.709], [-1.115, 5.8, -14.681], [-5.942, 0.825, -14.672], [-1.106, 2.479, -14.652], [-4.798, 4.073, -13.308], [-9.598, 2.46, -13.255], [-4.885, 0.93, -13.193], [-9.604, -0.871, -13.142], [-6.939, 2.532, -12.719], [-6.942, -0.859, -12.696], [-2.019, 4.166, -12.685], [-2.054, 0.866, -12.655], [-4.337, 2.5, -12.513], [-9.016, 0.724, -12.513], [-9.068, -2.549, -12.471], [-4.19, -0.833, -12.253], [-9.684, 2.683, -11.05], [-4.948, 3.934, -10.946], [-7.994, 1.028, -10.629], [-2.967, 2.687, -10.469], [-5.16, 0.992, -10.291], [-0.154, 2.178, -10.196], [-5.739, 3.36, -8.385], [-9.622, 3.298, -8.357], [-7.7, 0.112, -8.331], [-2.041, 3.299, -8.227], [-3.753, -0.049, -8.164], [-7.695, -2.223, -7.57], [-0.054, 4.45, -7.491], [-1.882, 1.087, -7.421], [-3.903, 4.432, -7.416], [-5.705, 1.152, -7.422], [-7.693, -2.221, -5.104], [-3.846, 4.442, -5.104], [-5.77, 1.11, -5.104], [0.0, 4.442, -5.104], [-1.923, 1.11, -5.104], [-5.77, -1.11, -4.318], [-1.923, 5.552, -4.318], [-3.846, 2.221, -4.318], [-7.693, 2.221, -4.318], [0.0, 2.221, -4.318], [-5.77, -1.11, -1.963], [-1.923, 5.552, -1.963], [-3.846, 2.221, -1.963], [-7.693, 2.221, -1.963], [0.0, 2.221, -1.963], [-3.846, 0.0, -1.178], [0.0, 6.662, -1.178], [-1.923, 3.331, -1.178], [-5.77, 3.331, -1.178], [-7.693, 0.0, -1.178], [-3.846, 0.0, 1.178], [0.0, 6.662, 1.178], [-1.923, 3.331, 1.178], [-5.77, 3.331, 1.178], [-7.693, 0.0, 1.178], [-1.923, 1.11, 1.963], [-7.693, -2.221, 1.963], [0.0, 4.442, 1.963], [-3.846, 4.442, 1.963], [-5.77, 1.11, 1.963], [-1.923, 1.11, 4.318], [-7.693, -2.221, 4.318], [0.0, 4.442, 4.318], [-3.846, 4.442, 4.318], [-5.77, 1.11, 4.318], [0.0, 2.221, 5.104], [-5.77, -1.11, 5.104], [-7.693, 2.221, 5.104], [-1.923, 5.552, 5.104], [-3.846, 2.221, 5.104], [-1.869, 5.604, 7.383], [-0.053, 2.206, 7.456], [-3.914, 2.251, 7.442], [-5.739, -1.156, 7.473], [-7.691, 2.21, 7.541], [-3.751, 0.015, 8.183], [-2.067, 3.451, 8.242], [-9.629, 3.293, 8.355], [-7.684, -0.128, 8.338], [-5.784, 3.336, 8.381], [-5.608, 1.017, 10.145], [-0.54, 2.135, 10.304], [-2.721, 0.262, 10.428], [-2.266, 4.43, 10.508], [-7.348, -1.22, 10.592], [-0.34, 5.89, 10.82], [-5.637, 3.81, 11.028], [-1.373, 0.54, 12.333], [-6.297, -0.932, 12.429], [-1.46, 3.905, 12.42], [-6.205, 2.34, 12.421], [-3.578, 2.277, 12.54], [-8.425, 0.649, 12.605], [-8.382, -2.758, 12.703], [-3.699, -1.086, 12.714], [-0.881, 2.264, 13.04], [-5.708, 0.665, 13.069], [-0.913, 5.568, 13.139], [-5.724, 3.958, 13.217], [-9.422, -1.058, 14.581], [-4.597, 0.641, 14.581], [-9.419, 2.258, 14.617], [-4.605, 3.952, 14.633], [-1.942, 0.606, 14.961], [-1.94, 3.927, 14.998], [-6.756, -1.034, 15.002], [-6.749, 2.275, 15.01], [-8.868, 0.608, 15.359], [-4.048, 2.278, 15.354], [-8.865, -2.724, 15.378], [-4.043, -1.055, 15.386], [-2.952, 5.61, 16.919], [-7.76, 3.945, 16.927], [-2.947, 2.272, 16.911], [-7.759, 0.604, 16.932], [-0.271, 2.274, 17.301], [-5.072, 0.607, 17.31], [-0.27, 5.6, 17.306], [-5.078, 3.937, 17.307], [-2.391, 3.938, 17.691], [-7.196, 2.27, 17.704], [-2.386, 0.608, 17.688], [-7.196, -1.063, 17.701], [-1.273, 3.938, 19.237], [-6.084, 2.27, 19.248], [-1.27, 0.607, 19.234], [-6.077, -1.063, 19.239], [-8.2, -2.722, 19.644], [-3.395, -1.055, 19.634], [-8.204, 0.605, 19.634], [-3.397, 2.271, 19.632], [-0.717, 2.269, 20.01], [-5.515, 0.603, 20.022], [-0.714, 5.604, 20.006], [-5.515, 3.935, 20.018]]}}], "notes_on_the_results": {"notes": ["at electron barriers under 0.11 eV the Fermi level is inside r²SCAN's own conduction band, whose electrons may hold the barrier up", "in 1 of its 4 cells the two crystals have mixed, so the interface isn't abrupt: the barrier there is that of the mixed layer found, and not of the contact's own crystal and face, and the interface energy includes the heat of that reaction, as far as this thin cell and short search let it go", "the search could add or remove atoms at the chemical potentials given, as if from a reservoir, and the interface energy includes what that gained; had the two crystals been their only source, with pure elements left over, the same cells would give 1.13 J/m², or less if those elements reacted in turn"]}, "run_times": ["structure search with the learned potential PET-MAD, 4 runs (88 to 202 atoms): 483 to 1,338 s each on 16 vCPUs (AMD EPYC).", "r²SCAN relaxation in our DFT code, 4 runs (88 to 202 atoms): 89 to 848 s each on 16 vCPUs (AMD EPYC, Intel Xeon).", "r²SCAN single point in our DFT code, 4 runs (88 to 202 atoms): 228 to 1,198 s each on 16 vCPUs (AMD EPYC)."]}